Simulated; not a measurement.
{"formula": "FrLaNb2O7", "space_group": "P4/mmm", "property": "relaxed structure and formation energy", "method": {"name": "r²SCAN", "program": "dft", "known_error": "On oxides and halides in our tests, it missed measured formation enthalpies by 0.07 eV per atom and volumes by 1% on average."}, "notes": ["A learned potential took the relaxation's first steps, and DFT finished it. No distortion of lower symmetry was looked for, except any that an order of spins or orbitals brings, so the crystal may be unstable against one.", "The values with spin–orbit coupling rest on a further run, with no atom moved. All the others leave it out.", "The hull is built from a list of measured and predicted phases of these elements, in the same method. Most of those were relaxed by a learned potential and then loosely by DFT, which in a few left the potential's cell as it was.", "A label such as O1 counts that element's sites, in the structure's order.", "Our list of phases has no other structure of this formula, so none was compared.", "Nearly all the compounds of Fr from which the hull is built are copies of like elements' compounds, so a missing competing phase is likelier than usual.", "Francium has no stable isotope, so this crystal is radioactive.", "The gap in r²SCAN is typically 20 to 30% too narrow, by our tests."], "values": {"formation_energy_eV_per_atom": -3.082, "energy_above_hull_meV_per_atom": 10, "band_gap_eV": 2.07, "gap_is_direct": false, "least_direct_gap_eV": 2.34, "density_g_per_cm3": 6.25, "volume_Å3_per_atom": 15.94, "magnetic_order": "none", "formation_energy_with_spin_orbit_eV_per_atom": -3.083, "band_gap_with_spin_orbit_eV": 2.07, "least_direct_gap_with_spin_orbit_eV": 2.3, "dimensions_of_bonding": 3, "is_polar": false, "nearest_neighbours_Å": {"Nb–O": 1.77, "La–O": 2.69, "Fr–O": 3.25}, "neighbours": {"Fr": "8 O at 3.25 Å [FrO₈ cube]", "La": "12 O (8 at 2.69 and 4 at 2.77 Å) [LaO₁₂ cuboctahedron]", "Nb": "6 O (1 at 1.77, 4 at 2.00 and 1 at 2.26 Å) [NbO₆ octahedron, uneven bonds, angles 78 to 102°]", "O1": "2 Nb at 2.26 Å (180° apart) and 4 La at 2.77 Å", "O2": "1 Nb at 1.77 Å and 4 Fr at 3.25 Å", "O3": "2 Nb at 2.00 Å (156° apart) and 2 La at 2.69 Å"}, "shortest_distances_of_other_pairs_Å": {"La–Nb": 3.57, "Fr–Fr": 3.91, "La–La": 3.91, "Nb–Nb": 3.91}, "lowest_mixture_of_other_formulas": [{"formula": "LaNbO4", "space_group": "C2/c", "share_of_atoms": 0.545, "formation_energy_eV_per_atom": -3.424, "structure_is_from": "the Materials Project"}, {"formula": "FrNbO3", "space_group": "P2_1/c", "share_of_atoms": 0.455, "formation_energy_eV_per_atom": -2.693, "structure_is_by_analogy": true}], "energy_above_that_mixture_meV_per_atom": 10}, "structure": {"cell": {"a": 3.912, "c": 11.456}, "sites": [["Fr", "1a", 0, 0, 0], ["La", "1b", 0, 0, 0.5], ["Nb", "2h", 0.5, 0.5, 0.303], ["O", "1d", 0.5, 0.5, 0.5], ["O", "2h", 0.5, 0.5, 0.1482], ["O", "4i", 0, 0.5, 0.3392]], "relaxed_in": "r²SCAN", "before_relaxation": {"source": "a guess, made by putting other elements into another crystal's structure, with its cell estimated from like compounds, by learned potentials and a fit to DFT's volumes", "space_group": "P4/mmm", "cell": {"a": 3.916, "c": 11.466}, "sites": [["Fr", "1a", 0, 0, 0], ["La", "1b", 0, 0, 0.5], ["Nb", "2h", 0.5, 0.5, 0.3], ["O", "1d", 0.5, 0.5, 0.5], ["O", "2h", 0.5, 0.5, 0.1442], ["O", "4i", 0, 0.5, 0.3377]]}}, "notes_on_the_results": {"notes": ["Through its 12 O, La shares faces with 4 La and 8 Nb, and corners with 4 La. Through its 6 O, Nb shares faces with 4 La, and corners with 5 Nb (Nb–O–Nb 156 to 180°). That count leaves out Fr.", "The formation energy is relative to bcc Fr (a calculated form, as the solid has never been made), double hcp La, bcc Nb and O₂ molecules.", "The relaxed crystal is itself among the listed phases, one built by analogy with a form of CsLaNb₂O₇.", "No moments survive from a start with parallel spins.", "The band gap is indirect, from M to Γ. The least direct gap lies at Γ."]}, "run_times": {"relaxation_and_ground_state": ["The learned potential PET-MAD, first guess at the structure, which DFT may not use (11 atoms): 9 s on 4 vCPUs (AMD EPYC).", "r²SCAN single point, 3 runs (11 atoms): from 9 s (32 k-points) to 25 s (256 k-points) on 4 vCPUs (Intel Xeon), summing to 53 s.", "r²SCAN relaxation (11 atoms, 50 k-points, 7 steps): 50 s on 4 vCPUs (Intel Xeon).", "r²SCAN single point with band energies, 2 runs (11 atoms, 50 k-points): 10 s (bands at 44 k-points) and 14 s (bands at 13 k-points) on 4 vCPUs (Intel Xeon).", "r²SCAN+SOC single point with band energies (11 atoms, 32 k-points, bands at 10 k-points): 79 s on 4 vCPUs (Intel Xeon).", "Together these used 14 vCPU-minutes."]}}